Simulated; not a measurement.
{"film": "amorphous InGaZnO₄ of low density (4.75 g/cm³)", "defect": "one or two trapped holes", "series": "Trapped holes in amorphous InGaZnO₄ of low density (4.75 g/cm³), from site to site", "method": "Plane-wave PAW DFT in our DFT code, at the one k-point (¼, ¼, ¼) and at the film's own fixed lattice. r²SCAN found the structures, with the middle of a smooth cutoff at 330 eV in the searches and then at 540 eV. HSE06, DD-PBE0 and HISS are single points at those structures, at 510 eV. DD-PBE0 has 1/ε∞ = 0.337 of exact exchange, by the film's calculated ε∞, and HISS is a double range-separated hybrid. An even number of electrons was relaxed without spin, and then tested for a lower magnetic state in r²SCAN, but not in the hybrids. \"HSE06, relaxed\" is no single point, but has each structure converged again in HSE06. At each charge DFT relaxed starting structures about the site. Where a first round of those gave a form of the wanted sort, with an even number of electrons, a learned potential proposed more. The lowest form of that sort was taken, which needn't be the lowest in the cell. Where hops were searched, it then settled, step by step, into any lower minimum that it reaches with its charge kept, either over less than 0.2 eV or, if that minimum is no hop away, by a way no higher than its lowest hop. The film wasn't annealed about it. No atom comes or goes, and charge 0 is the perfect film. At +2 two O are bonded, as a peroxide. The first starts lay within about 3.5 Å of the chosen O, and were followed wherever they relaxed to. At +1 one hole is trapped, within 4.2 Å of the chosen O, and may lie on other atoms. A single hole counts as trapped if two atoms have at least 0.45 of its spin in r²SCAN, by Hirshfeld's moments. r²SCAN tends to spread a hole, and to distort the film too little about it. It may find none where a hybrid would, and the hybrids' single points may bind one too weakly. That, or a missed form, would make the correlation energy U too low. So a hole was also relaxed in HSE06 directly, with the metals pushed back from one O near the defect, and the spin set there. It began from r²SCAN's lowest minimum, or from the form with no hole, and r²SCAN's starts may include its result. In \"HSE06, relaxed\", levels and comparisons between sites take the lower of the two forms, unless that hole went over 4.2 Å away. Where it's over 0.1 eV the lower, those comparisons leave out the other methods' values that involve this charge, as a film's means always do. They leave out those values in every method where HSE06's hole didn't stay at the defect, and r²SCAN's lies over 0.2 eV above one that spread or went elsewhere. A formation energy has the Fermi level at the same method's conduction edge and has Kumagai and Oba's correction for a charge's images. A level (q/q′) is the Fermi level at which those charges' lowest forms tie. Unless they say otherwise, levels are counted from the same method's conduction edge in the perfect cell, with its atoms at rest, so a positive one is in the band. The valence edge is that cell's highest filled level, and a level under it means that the holes would rather be in the band. Two charges' forms may lie at different places, and what is calculated from both then includes the energy of that move. The edges are from a 2×2×2 mesh through Γ. Electrons that spread over more than a quarter of the atoms are the band's, and give no value. Atoms' charges and spins, lengths and harmonic wavenumbers are r²SCAN's, the last with all but the defect's own atoms held. A free energy adds the ideal gases, those atoms' modes and an O₂'s spin states, less the chosen O's three modes for each O of the film that those atoms include or replace, and no other change in the film's vibrations or edges. To see whether the glass itself had relaxed, each of r²SCAN's forms was undone and relaxed, which can miss a gain. A form one hop away wasn't, and may include one. It's the end of a hop that was recorded, and others may end lower. In, Ga and Zn count as bonded to O, F or N within 2.65, 2.35 and 2.5 Å, and to Cl within 0.35 more. Two anions are bonded within 2.1 Å, or 2.3 with Cl. A metal's count of O leaves out an added O₂. Its bond to O is broken or made if it passes that length by 0.15 Å on both sides. Coordinates are in Å from the middle of the defect's anions, or from the O that has most of a lone hole, as are a form's distances to the chosen site and to other forms. The film's change leaves out any atom that is added or taken out, with its bonds.", "film's_making": "The film is modelled by 8 cubic, periodic and stoichiometric cells of 168 atoms, with no surface and no hydrogen of their own. A learned potential cooled each from a melt, at 10 K/ps from 1,900 to 700 K, in a swollen box that it then released, which left it less dense, with wider voids. r²SCAN relaxed the cells to zero pressure, though a cube keeps a shear stress of about 1 GPa, and aged them: it put a vacancy (neutral, and +2) or a proton at each O, or a hydride beside each metal atom, relaxed, undid that and relaxed again, and kept any form that was over 0.04 eV lower with no O–O or metal–metal bond. A wider search can still find lower ones. A sputtered or ALD film isn't made so, and its structure may differ.", "known_errors": "At 30 sites of ten such defects in three compositions, r²SCAN's search was repeated with up to twice the starts and other random shakes. Of their 55 forms, 51 kept their energy within 0.05 eV. The other four differed by 0.3 to 0.5 eV (20 to 35% of r²SCAN's mean gap), two each way, so a search can miss a lower form. In cells four times as large, relaxed again in r²SCAN at the lower cutoff and with no new search, 55 formation energies moved by 0.13 eV, and 39 levels by 0.12 (root mean squares; both about 9% of that gap). Those of charged added O, of two holes and of two trapped electrons moved by up to 0.5. One lone hole spread further there. At the same structures, 16 r²SCAN levels differed in VASP by 0.04 eV, and 47 formation energies by 0.08 (root mean squares; 3 and 6% of that gap). From each method's conduction edge, 27 two-electron levels of added O, and of N, F or Cl in an O's place, lay on average 0.60 eV higher in r²SCAN than in the RPA with G₀W₀'s edge, and 0.42 higher in HSE06 (20 and 14% of G₀W₀'s gap). DD-PBE0's and HISS's differed from the RPA's by 2 and 4% of it (root mean squares).", "lab_check": "No energy or level of this defect in an amorphous film was compared with a measurement, so those and their trends with composition are unchecked. We found no sound measured energy of a peroxide of In, Ga or Zn. In crystals, the enthalpies of making Li₂O₂, SrO₂ and BaO₂ from their metals' oxides and O₂ were compared with measured ones, at 298 K and with r²SCAN's harmonic modes. HSE06's were too high by 0.29 eV for each added O (a root mean square; 49% of their size), which misses our bar of 0.2 eV, DD-PBE0's by 49%, HISS's by 41% and r²SCAN's by 27%. HSE06's changes between metals were off by 17% of the measured changes, within our bar of 50%. In crystalline β-Ga₂O₃ a spin resonance is put down to a hole that traps itself on one O, though that is disputed. r²SCAN's search found none there, which is a miss. HSE06's direct relaxation was added after that, and so doesn't count, but traps one, with its level 0.14 eV (3% of the gap) over the valence edge. HSE06's gap of amorphous InGaZnO₄ is 21% under measured ones, and DD-PBE0's and HISS's are 8 to 9% over.", "cell": {"atoms": "In24 Ga24 Zn24 O96", "side_Å": 13.77, "film's_density_g/cm³": 4.75}, "site": "cell 5, site 138, an O that was chosen for having the largest share of its cell's highest filled level in r²SCAN", "that_O_in_the_perfect_film": {"its_metals_(and_how_many_O_each_has)": "Zn at 1.91 Å (4 O), Zn at 1.98 Å (4 O), In at 2.06 Å (5 O)", "Bader_charge_e": -1.25, "electron's_potential_energy_over_the_mean_at_O_eV": 0.79, "atoms_within_3.5_Å_of_it_xyz": "O 0.00 0.00 0.00; Zn 0.79 1.70 0.37; Zn 0.63 -0.39 -1.83; In -1.97 -0.45 0.37; O 0.02 1.40 -2.32; O 2.49 1.26 1.21; O -2.18 0.43 2.32; O -2.09 -2.44 -0.30; O -0.05 -1.97 -2.64; O 0.16 2.57 2.12; O -3.15 0.85 -0.83"}, "cell's_gap_eV": {"r²SCAN": 1.6, "HSE06": 2.72, "DD-PBE0": 4.27, "HISS": 3.61, "HSE06, relaxed": 2.77}, "calculated_static_permittivity_in_the_correction": 8.0, "charges": [{"charge": "+2", "starting_structures": "41, of which 3 shared their charge with a band, or had no bond to hold it", "it_is": "a peroxide ion", "bonds": ["O–O at 1.503 Å"], "its_anions": [{"atom": "O", "its_metals_(and_how_many_O_each_has)": "Zn at 2.03 Å (3 O), Ga at 2.05 Å (4 O), In at 2.27 Å (6 O)", "Bader_charge_e": -0.76}, {"atom": "O", "its_metals_(and_how_many_O_each_has)": "Zn at 1.98 Å (4 O), In at 2.46 Å (5 O)", "Bader_charge_e": -0.65}], "from_the_chosen_site_Å": 1.59, "film's_change": {"furthest_move": "O by 0.93 Å", "move_over_0.5_Å": "2 O and 2 Zn", "bonds_broken": "1 Zn–O", "bonds_made": "2 In–O and 1 Zn–O"}, "atoms_within_3.5_Å_xyz": "O 0.06 0.23 -0.71; O -0.06 -0.23 0.71; Zn 1.05 -1.47 -1.22; Zn 1.03 1.02 1.80; Ga 1.25 1.87 -1.03; In -1.80 1.20 -1.59; In -2.11 -1.39 1.44; O 1.62 2.47 0.63; O -3.03 0.04 0.17; O -0.16 2.70 -1.80; O 0.00 -2.92 -1.63; O 2.92 -1.24 -1.33", "its_own_atoms'_wavenumbers_cm⁻¹": [831, 463, 407, 345, 242, 144], "formation_energy_eV": {"r²SCAN": 3.62, "HSE06": 3.98, "DD-PBE0": 5.29, "HISS": 4.76, "HSE06, relaxed": 4.0}, "of_which_the_images'_correction_in_r²SCAN_eV": 0.62}, {"charge": "+1", "starting_structures": "11", "atoms_with_at_least_0.1_of_the_hole's_spin": [{"atom": "O", "its_metals_(and_how_many_O_each_has)": "Zn at 1.96 Å (4 O), Zn at 2.11 Å (4 O), In at 2.25 Å (5 O)", "Bader_charge_e": -0.84, "spin": 0.7}, {"atom": "O", "its_metals_(and_how_many_O_each_has)": "Ga at 1.88 Å (4 O), Zn at 1.95 Å (4 O), In at 2.10 Å (5 O)", "Bader_charge_e": -1.17, "spin": 0.22, "from_the_first_Å": 2.29}], "from_the_chosen_site_Å": 0.33, "film's_change": {"furthest_move": "Zn by 0.69 Å", "move_over_0.5_Å": "1 Zn", "bonds_broken": "1 Zn–O", "bonds_made": "1 Zn–O"}, "atoms_within_3.5_Å_xyz": "O 0.00 0.00 0.00; Zn 0.92 1.61 0.64; Zn 0.83 -0.64 -1.84; In -2.08 -0.72 0.50; O 0.05 1.15 -1.98; O -1.62 -2.62 0.02; O 2.54 0.96 1.46; O -2.13 0.17 2.43; O -3.10 0.65 -0.71; O 0.23 2.31 2.37; O 0.01 -2.19 -2.49", "formation_energy_eV": {"r²SCAN": 1.57, "HSE06": 1.89, "DD-PBE0": 2.51, "HISS": 2.24, "HSE06, relaxed": 1.91}, "of_which_the_images'_correction_in_r²SCAN_eV": 0.15, "the_hole_as_it_relaxed_in_HSE06_directly,_with_that_method's_lengths_and_spins": {"atoms_with_at_least_0.1_of_the_hole's_spin": [{"atom": "O", "its_metals_(and_how_many_O_each_has)": "Zn at 1.98 Å (4 O), Zn at 2.16 Å (4 O), In at 2.27 Å (5 O)", "spin": 0.79}, {"atom": "O", "its_metals_(and_how_many_O_each_has)": "Ga at 1.87 Å (4 O), Zn at 1.95 Å (4 O), In at 2.09 Å (5 O)", "spin": 0.16, "from_the_first_Å": 2.29}], "from_the_chosen_site_Å": 0.33, "from_the_other_charges'_forms_Å": {"+2": 1.3}, "film's_change": {"furthest_move": "Zn by 0.72 Å", "move_over_0.5_Å": "1 Zn", "bonds_broken": "1 Zn–O", "bonds_made": "1 Zn–O"}, "formation_energy_eV": {"HSE06, relaxed": 1.9}}}], "between_the_charges'_forms_in_r²SCAN_Å": {"+2 and +1": 1.3}, "levels_from_the_conduction_edge_eV": {"(+2/0)": {"r²SCAN": -1.81, "HSE06": -1.99, "DD-PBE0": -2.64, "HISS": -2.38, "HSE06, relaxed": -2.0}, "(+2/+1)": {"r²SCAN": -2.05, "HSE06": -2.08, "DD-PBE0": -2.77, "HISS": -2.52, "HSE06, relaxed": -2.09}, "(+1/0)": {"r²SCAN": -1.57, "HSE06": -1.89, "DD-PBE0": -2.51, "HISS": -2.24, "HSE06, relaxed": -1.9}}, "those_levels_over_the_valence_edge_eV": {"(+2/0)": {"r²SCAN": -0.21, "HSE06": 0.73, "DD-PBE0": 1.63, "HISS": 1.23, "HSE06, relaxed": 0.77}, "(+2/+1)": {"r²SCAN": -0.45, "HSE06": 0.63, "DD-PBE0": 1.5, "HISS": 1.09, "HSE06, relaxed": 0.67}, "(+1/0)": {"r²SCAN": 0.03, "HSE06": 0.82, "DD-PBE0": 1.76, "HISS": 1.37, "HSE06, relaxed": 0.86}}, "correlation_energy_U,_the_second_electron's_level_less_the_first's_eV": {"r²SCAN": 0.48, "HSE06": 0.19, "DD-PBE0": 0.26, "HISS": 0.28, "HSE06, relaxed": 0.19}, "notes": ["In r²SCAN the level (+2/0) is under the valence edge, so that charge's holes would rather be in the band.", "In r²SCAN the level (+2/+1) is under the valence edge, so that charge's holes would rather be in the band."], "note_on_the_runs": "A run of rough relaxations has up to four, with the time of all and the steps of the longest.", "run_times": ["rough r²SCAN relaxations of a search, in our DFT code, 30 runs (168 atoms): 253 to 2,203 s each on 4 vCPUs (AMD EPYC, Intel Xeon).", "relaxations with a learned potential, and not DFT (168 atoms): 5 s on one shared H100.", "r²SCAN relaxation and single point, in our DFT code, 3 runs (168 atoms): 319 to 855 s each on 8 vCPUs (AMD EPYC, Intel Xeon).", "single points in HSE06, DD-PBE0, HISS, with the search for lower states, in our DFT code, 2 runs (168 atoms): 61 to 135 s each on one H100.", "HSE06 relaxation and single point, in our DFT code, 3 runs (168 atoms): 26 to 72 s each on one H100.", "r²SCAN force constants by finite differences, in our DFT code, 2 runs (168 atoms): 322 to 935 s each on 8 vCPUs (Intel Xeon).", "rough r²SCAN relaxations of a search, in our DFT code (168 atoms): 52 s on 8 vCPUs (AMD EPYC).", "single points in HSE06, DD-PBE0, HISS, with the search for lower states, in our DFT code (168 atoms): 49 s on one H200.", "HSE06 relaxation and single point, in our DFT code (168 atoms): 31 s on one H200.", "single points in r²SCAN, HSE06, DD-PBE0, HISS, with the search for lower states, in our DFT code (168 atoms): 198 s on one H200.", "single points in HSE06, with the search for lower states, in our DFT code (168 atoms): 40 s on one H200."]}